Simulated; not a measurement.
{"formula": "Y2Hf2O5Se2", "space_group": "I4/mmm", "property": "point defect", "of": {"defect": "O vacancy", "site": ["O", "8g", 0, 0.5, 0.1031]}, "method": {"name": "DD-RSH-CAM supercell at one k-point, with the atoms held where r²SCAN left them after a search in PBEsol, and corrected for its size", "program": "VASP 6.6.1, with our DFT code for the band gap and the permittivities, and pydefect 0.10.1 for the correction", "known_error": "Seven anion vacancies' levels were 0.2 eV from measured ones on average."}, "notes": ["The remaining notes are on the crystal's structure and ground state.", "The gap in r²SCAN is typically 20 to 30% too narrow, by our tests.", "With spin–orbit coupling a gap in r²SCAN is usually too narrow, so it needn't be nearer the real one than the gap without."], "caution": "Some of these results are doubtful; see the notes after them.", "structure": {"cell": {"a": 3.944, "c": 24.362}, "sites": [["Y", "4e", 0, 0, 0.3343], ["Hf", "4e", 0, 0, 0.0796], ["O", "2a", 0, 0, 0], ["O", "8g", 0, 0.5, 0.1031], ["Se", "4e", 0, 0, 0.2065]], "relaxed_in": "r²SCAN", "starting_structure": "a calculated one, made by putting other elements into a structure from the Materials Project or the Crystallography Open Database and relaxing it with the learned potential PET-OMat"}, "values": {"host_band_gap_eV": 3.61, "stable_charges": [2, 1, 0], "further_charges_may_be_stable": true, "transition_levels": [{"charges": "+2/+1", "above_valence_band_eV": 1.22, "below_conduction_band_eV": 2.39}, {"charges": "+1/0", "above_valence_band_eV": 1.79, "below_conduction_band_eV": 1.83}]}, "ground_state": {"method": "r²SCAN", "program": "our DFT code", "energy_above_hull_meV_per_atom": 35, "magnetic_order": "none"}, "notes_on_the_results": {"notes": ["Charges from +2 to 0 were calculated, in a supercell of 99 atoms whose images lie 11.8 Å apart. There, at one mean-value k-point, away from Γ, VASP relaxed seven defect structures with PBEsol, and then, with r²SCAN, the best at each charge that the defect held. A relaxation stops, often at its first step in the second functional, once it is predicted to gain under 4 meV more in the first or 8 meV in the second, and that gain is counted. One that runs out of steps may have up to 50 meV left. The size correction (after Kumagai and Oba) uses a static permittivity of 13.2 to 16.7 by axis. Of two sites it is on the one that is lowest at a charge of +2, by 0.48 eV in PBEsol. Its other charges were started only there, and on another site its levels may differ.", "VASP then ran DD-RSH-CAM on three of the defect's structures and on the perfect cell, with the atoms held. Those are the states that were stable in r²SCAN or might become so, and the hybrid hasn't tested any other charge. The valence-band top is the perfect cell's highest level, moved by r²SCAN's step from its k-point to the true top, and the gap of 3.6 eV is DD-RSH-CAM's by our DFT code. These values leave out spin–orbit coupling, which narrows the ground state's gap by 0.14 eV. DD-RSH-CAM's share of exact exchange falls from 100% at short range to 19% at long range, which is the inverse of the crystal's electronic permittivity, and is half way between at 0.4 Å. Where a band edge is made of d levels whose shell isn't full, DD-RSH-CAM's gap can be far too wide: by 1 to 3 eV in the monoxides from MnO to NiO (Liu et al., 2020, J. Phys.: Condens. Matter 32, 015502). In our tests it is 0.7 eV too wide in TiO₂, whose shell is empty, and in LiCoO₂, whose cobalt has no moment, it is 6.5 eV where HSE06 gives 4.2.", "As the Fermi level rises through the gap, the defect's charge goes from +2 to +1, then 0. (+2/+1) lies 1.22 eV above the valence-band top and 2.39 eV below the conduction-band bottom. (+1/0) lies 1.79 eV above the valence-band top and 1.83 eV below the conduction-band bottom. No negative state was found to be stable in the gap.", "Counting from the valence-band top, the study from r²SCAN's energies, in HSE06's gap of 3.1 eV, has (+2/+1) at 0.80 eV; (+1/0) at 1.38 eV. That puts (+2/+1) 2.30 eV and (+1/0) 1.72 eV below HSE06's conduction-band bottom.", "At a charge of +2, its 2 nearest Hf (at first 2.05 Å away) move about 0.15 Å outwards, and its 2 nearest Y (at first 2.49 Å away) move about 0.2 Å outwards. At a charge of +1, with one unpaired electron and 48% of the atoms' spin on two Hf, its 2 nearest Hf (at first 2.05 Å away) move about 0.05 Å outwards, and its 2 nearest Y (at first 2.49 Å away) move about 0.1 Å outwards. At a charge of 0, its 2 nearest Hf (at first 2.05 Å away) move about 0.05 Å inwards, and its 2 nearest Y (at first 2.49 Å away) move by under 0.05 Å on average.", "No run was made at a negative charge, since the search stops where PBEsol shows no level of the defect's own for more electrons, so such a state isn't ruled out."]}, "run_times": {"this_property": ["Our DFT code, r²SCAN DFPT permittivity and Born charges with their ground state (11 atoms, 100 k-points, further k-points of its own for the field's response): 57 s on 4 vCPUs (Intel Xeon 6975P-C).", "Our DFT code, RPA@r²SCAN dielectric matrix at one q-point with its ground state (11 atoms, 9 k-points, 790 empty bands, 150 eV screening cutoff): 8 s on 16 vCPUs (AMD EPYC).", "Our DFT code, DD-RSH-CAM single point (11 atoms, 49 k-points): 36 s on 16 vCPUs (AMD EPYC).", "Our DFT code, HSE06 single point (11 atoms, 49 k-points): 27 s on 16 vCPUs (AMD EPYC).", "Our DFT code, r²SCAN single point with band energies (11 atoms, 144 k-points, bands at 4 k-points): 10 s on 4 vCPUs (AMD EPYC).", "Our DFT code, r²SCAN DFPT Γ-point phonons, permittivity and Born charges with their ground state (11 atoms, 100 k-points, further k-points of its own for the field's response): 35 s on 16 vCPUs (AMD EPYC).", "pydefect, finite-size charge corrections, 9 runs: 2 to 3 s each on 4 vCPUs, summing to 23 s.", "Its runs, timed or not, include those on the perfect crystal, and the semilocal search for the defect's structures."]}}